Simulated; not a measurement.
{"material": "Pm-3m HfRu(111) on P6₃/mmc Ru(0001)", "family": "joints between two conductors", "design": {"substrate": "Ru", "film": "HfRu", "fit": 1}, "method": "One abrupt interface between two stoichiometric slabs in vacuum, at 0 K, with the film strained to the substrate. Indices are on the axes of each space group's standard setting. Each crystal was relaxed beforehand in r²SCAN+rVV10 in VASP. The learned potential PET-MAD ranked its faces and endings, and with D3 chose the arrangement, and but for magnetic metals and some other magnets set the film's thinning and inner displacements and each slab's far face, which DFT holds as they are. r²SCAN+rVV10 in our DFT code (PAW, 480 eV, dipole correction) relaxed up to 6 Å on each side of the interface, and the same atoms of each slab alone, for up to three pairs of endings. The values are those of the pair with the highest work of separation less the cost of its two cuts, which is the potential's less what the bare slabs gain in DFT.", "check_against_measurements": {"summary": "The works were compared with published values for 30 pairs. The 6 pairs of solid elements, whose values rest on estimated surface energies, were 0.27 J/m² off (root mean square), but the 24 of a metal on a carbide, nitride or boride, mostly measured as liquid drops and then raised by 28% (the median by which the solid metals' calculated surface energies exceed their liquids' measured surface tensions), were 1.3 J/m² too high on average, and their differences hardly beat predicting none (1.15 against 1.26 J/m²). The work functions of 41 faces, nearly all of elements, were 0.31 eV off, and 0.11 eV too low on average. Works between other compounds, and the distance, are unchecked. About a fifth of the library was added after this comparison: most of its magnets, ordered alloys and semimetals, every crystal of over 24 atoms, and those with Pr, Nd or a noble gas.", "properties": {"work of separation": {"bar": "missed, with an error in a change of 1.18 J/m², against a bar of 0.45 and 1.44 for predicting no change", "least_change_taken_as_resolved": "1.45 J/m²"}, "contact potential": {"bar": "missed, with an error in a change of 0.41 eV, against a bar of 0.30 and 0.82 for predicting no change", "least_change_taken_as_resolved": "0.45 eV"}}}, "warnings": ["Nothing tests how far the two crystals would react in time, or whether this interface could be grown. Other faces, endings or oxygen contents can give very different values."], "substrate": {"formula": "Ru", "space_group": "P6_3/mmc", "lattice_lengths_A": [2.699, 2.699, 4.267], "face": "(0001)", "cells_in_the_ending": 1, "outer_planes_before_relaxing": "Ru, Ru at 2.1 Å", "bare_work_function_eV": 5.14}, "film": {"formula": "HfRu", "space_group": "Pm-3m", "lattice_lengths_A": [3.219, 3.219, 3.219], "face": "(111)", "cells_in_the_ending": 1, "outer_planes_before_relaxing": "Ru, Hf at 0.9 Å, Ru at 1.9 Å, Hf at 2.8 Å", "on_the_relaxed_bare_face": "each element's outermost atom lies at a depth of 0.0 Å for Ru and 0.7 Å for Hf", "note": "The lattice lengths are the unstrained crystal's, and the bare levels the strained film's.", "bare_work_function_eV": 4.24}, "fit": "1 cell of HfRu(111) on 3 of Ru(0001), with [1-10] along [1-100], in 18.9 Å² and 32 atoms; the film is strained by +2.7% and +2.7% in the plane and −2.0% along its normal", "values": {"work_of_separation_J_per_m2": 4.52, "shortest_distance_across_A": 2.49, "contact_potential_eV": -0.91}, "standard_errors": {}, "definitions": {"work_of_separation_J_per_m2": "The energy to part the interface into two relaxed slabs, with the film still strained.", "shortest_distance_across_A": "The shortest distance between an atom of the substrate and one of the film.", "contact_potential_eV": "The film's work function less the substrate's, on the bare faces that join."}, "search": ["the learned potential PET-MAD, with D3's dispersion, relaxed 32 placings of 2 pairs of endings, and has a work of separation of 4.59 J/m² for this one", "Ru ends, before relaxing and in one cell of its face, in Ru, Ru at 2.1 Å", "HfRu ends, before relaxing and in one cell of its face, in Ru, Hf at 0.9 Å, Ru at 1.9 Å, Hf at 2.8 Å"], "other_endings": ["in the same DFT with HfRu ending in Hf, Ru at 0.9 Å, Hf at 1.9 Å, Ru at 2.8 Å, which ranks 0.47 J/m² behind: contact potential −1.79 eV and work of separation 4.03 J/m², with a bare work function of 3.35 eV for HfRu and Hf–Ru nearest across (its joined cell's furthest atom, of Hf, moved 0.18 Å)"], "bonding": "shortest distance across 2.49 Å (Ru–Ru, the film's atom first); contacts within 1.17 times their covalent radii and 0.7 Å of both atoms' shortest: Ru–Ru 15.8 per nm² at 2.49–2.95 Å, Hf–Ru 10.6 per nm² at 2.87–2.97 Å", "structure": {"cell_A": [[0.0, 4.675, 0.0], [-4.049, -2.338, 0.0], [0.0, 0.0, 38.4]], "symbols": "Ru Ru Ru Ru Ru Ru Ru Ru Ru Ru Ru Ru Ru Ru Ru Ru Ru Ru Hf Ru Hf Ru Hf Ru Hf Ru Hf Ru Hf Ru Hf Ru", "substrate_atoms": 18, "positions_from_the_learned_potential_A": [[-2.7, 1.56, 7.17], [-1.35, 0.78, 9.22], [-2.7, 1.56, 11.38], [-1.35, 0.78, 13.5], [-2.71, 1.53, 15.64], [-1.33, 0.84, 17.71], [-4.05, -0.78, 7.17], [-2.7, -1.56, 9.22], [-0.0, 1.56, 11.38], [-2.7, 3.11, 13.5], [-0.01, 1.58, 15.61], [-2.73, -1.57, 17.65], [-1.35, 3.89, 7.17], [-4.05, 0.78, 9.22], [-1.35, 3.89, 11.38], [-0.0, 3.12, 13.49], [-1.33, 3.9, 15.64], [-0.01, 3.1, 17.83], [-3.23, 1.94, 31.23], [-1.87, -0.4, 30.35], [-0.53, 1.94, 29.61], [-3.22, 1.94, 28.65], [-1.88, -0.4, 27.75], [-0.53, 1.94, 26.82], [-3.23, 1.94, 25.89], [-1.88, -0.4, 24.98], [-0.53, 1.94, 24.02], [-3.23, 1.93, 23.17], [-1.88, -0.4, 22.25], [-0.54, 1.93, 21.34], [-3.24, 1.91, 20.29], [-1.92, -0.47, 19.74]], "relaxed_positions_A": [[-2.7, 1.56, 7.17], [-1.35, 0.78, 9.22], [-2.7, 1.56, 11.38], [-1.36, 0.78, 13.52], [-2.71, 1.55, 15.66], [-1.33, 0.84, 17.73], [-4.05, -0.78, 7.17], [-2.7, -1.56, 9.22], [-0.0, 1.56, 11.38], [-2.7, 3.12, 13.52], [0.0, 1.57, 15.62], [-2.72, -1.56, 17.66], [-1.35, 3.89, 7.17], [-4.05, 0.78, 9.22], [-1.35, 3.89, 11.38], [-0.0, 3.12, 13.52], [-1.34, 3.91, 15.65], [0.01, 3.12, 17.79], [-3.21, 1.89, 31.22], [-1.86, -0.45, 30.34], [-0.51, 1.89, 29.61], [-3.21, 1.89, 28.64], [-1.86, -0.45, 27.74], [-0.51, 1.89, 26.81], [-3.22, 1.89, 25.88], [-1.87, -0.45, 24.97], [-0.51, 1.89, 24.04], [-3.22, 1.89, 23.17], [-1.86, -0.45, 22.27], [-0.52, 1.89, 21.37], [-3.22, 1.86, 20.31], [-1.91, -0.52, 19.77]], "largest_force_eV_per_A": 0.023}, "run_times": ["structure search with the learned potential PET-MAD and D3 (32 atoms): 80 s on 16 vCPUs (AMD EPYC).", "r²SCAN+rVV10 relaxation of a slab in our DFT code, 5 runs (14 to 32 atoms): 19 to 144 s each on 16 vCPUs (AMD EPYC).", "r²SCAN+rVV10 single point of a slab in our DFT code, 5 runs (14 to 32 atoms): 14 to 60 s each on 16 vCPUs (AMD EPYC)."]}